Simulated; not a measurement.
{"formula": "Ba2Bi", "space_group": "I4/mmm", "property": "phonon-limited electrical resistivity", "method": {"name": "Harmonic phonons and their coupling to the electrons by linear response in r²SCAN, without spin–orbit coupling, and then the Boltzmann equation, whose result our own script scales to the converged plasma energy", "program": "dft", "known_error": "In our tests it gave 0.35 to 1.6 times the measured resistivities of 37 compounds, and typically 0.85 times."}, "notes": ["The mesh of phonons stands for a supercell 15 Å wide. The electrons' smearing of 0.4 eV, with which the phonons were calculated, can hide a weak charge-density wave. For the sums over the Fermi surface, the phonons and their coupling were interpolated onto a much denser mesh.", "The resistivity that is given without an axis is the inverse of the conductivity's mean over directions, the mean free path is a mean too, and the plasma energy a root mean square.", "Spin–orbit coupling is left out, which may matter with Bi.", "In our tests on 20 superconductors, λ in r²SCAN was typically 1.5 times the value inferred from experiment."], "caution": "Some of these results are doubtful; see the notes after them.", "structure": {"cell": {"a": 5.266, "c": 19.185}, "sites": [["Ba", "4c", 0, 0.5, 0], ["Ba", "4e", 0, 0, 0.1796], ["Bi", "4e", 0, 0, 0.3656]], "relaxed_in": "r²SCAN+rVV10", "starting_structure": "a calculated one from the Materials Project"}, "values": {"resistivity_300K_microohm_cm": 120, "resistivity_by_axis_300K_microohm_cm": {"a": 86, "c": 1100}, "resistivity_rise_300K_percent_per_K": 0.34, "resistivity_77K_microohm_cm": 30, "resistivity_of_8nm_wire_along_best_of_three_axes_300K_microohm_cm": 140, "current_weighted_mean_free_path_300K_nm": 6.1, "drude_lifetime_300K_fs": 12, "electronic_thermal_conductivity_by_wiedemann_franz_300K_W_per_m_K": 5.9, "plasma_energy_eV": 1.8, "plasma_energy_by_axis_eV": {"a": 2.2, "c": 0.49}, "root_mean_square_fermi_speed_1e6_m_per_s": 0.37, "states_of_both_spins_at_fermi_level_per_eV_per_atom": 0.41, "electron_phonon_coupling_lambda": 0.35, "transport_electron_phonon_coupling": 0.4, "phonon_energy_below_which_half_of_the_transport_coupling_lies_meV": 5.2, "phonon_energy_below_which_half_of_the_resistivity_at_77K_lies_meV": 5.1}, "ground_state": {"method": "r²SCAN+rVV10", "program": "dft", "energy_above_hull_meV_per_atom": 20, "magnetic_order": "none"}, "notes_on_the_results": {"notes": ["A separate calculation in PBEsol, with spin–orbit coupling, gave 190 μΩ cm at 300 K, so either value may be well off.", "The values aren't for the structure given, but for the one to which it relaxes again in r²SCAN without dispersion forces, where its volume is 2.5% larger.", "In μΩ cm, the resistivity is 1207 times the transport coupling, λ_tr, over the square of the plasma energy in eV, times 0.99 for how fully 300 K excites the phonons, and times 0.82 for the rest: the current favours the states that scatter least, and the bands change within kT of the Fermi level. The rise with temperature and the value at 77 K are by Ziman's formula, which at 77 K lay 10 to 80% above the full Boltzmann equation in our tests.", "The wire is a square one along a, the best of three directions at right angles, whose walls scatter every electron diffusely. Wires in other directions may differ: in our two tests on cubic metals, they gave up to 7% more in NiAl, and about twice as much in ReO₃.", "The mean free path isn't scaled to the converged plasma energy, and its convergence with the mesh for the Fermi surface wasn't checked. With an eighth of the points on the mesh for the Fermi surface, the resistivity comes out 2% lower, and changes by up to 4% along single directions, and the wire's differs by under 1%. The full mesh's density of states is within 3% of the converged one. The phonons' own mesh wasn't refined. The phonons were calculated directly at none of the wavevectors that would double the primitive cell, so an instability there could be missed."]}, "run_times": {"this_property": ["r²SCAN single point (6 atoms, 36 k-points): 5 s on 4 vCPUs (AMD EPYC).", "r²SCAN relaxation (6 atoms, 147 k-points, 5 steps): 13 s on 4 vCPUs (AMD EPYC).", "r²SCAN relaxation (6 atoms, 392 k-points, 2 steps): 8 s on 16 vCPUs (AMD EPYC).", "r²SCAN DFPT electron–phonon coupling with its ground state, Boltzmann resistivity and Eliashberg equations (6 atoms, 72 k-points, 9-point q-mesh, 1,944-point fine k- and q-mesh): 21 min on 16 vCPUs (AMD EPYC).", "Together these used 5.7 vCPU-hours."]}}